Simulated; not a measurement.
{"formula": "NpOCl", "space_group": "R-3m", "property": "relaxed structure and formation energy", "method": {"name": "r²SCAN+rVV10", "program": "dft", "known_error": "On compounds of Pa to Cm in our tests, with or without rVV10, it missed over 50 measured formation enthalpies by 0.07 to 0.08 eV per atom and 147 volumes by 2.2% on average."}, "notes": ["The values with spin–orbit coupling rest on a further run, with no atom moved and the spins started along c. All the others leave it out. With Pa to Cm we haven't tested the coupling's effect on the formation energy against measurement, and it can differ much between functionals and between programs.", "The hull is built from a list of measured and predicted phases of these elements, in the same method. Most of those were relaxed by a learned potential and then loosely by DFT, which in a few left the potential's cell as it was.", "In our tests the cohesive energies of Th to Cm missed by up to 1 eV per atom.", "The formation energy is relative to α-Np, O₂ molecules and Cl₂ molecules.", "A partly filled 5f shell has several states in r²SCAN, and a calculation can end in one that is up to 0.1 eV per atom above the lowest, with another gap and another ranking of the magnetic orders.", "The moments on neptunium are the spins alone, without the orbital moment, which opposes the spin and is usually as large or larger. The real moments on neptunium, and their order, may be quite different, or they may vanish.", "Neptunium has no stable isotope, so this crystal is radioactive.", "Its gap is called direct or indirect in the zone of the magnetic cell, which is twice as large as the crystal's primitive cell and folds its bands. r²SCAN puts the filled 5f levels of neptunium too high and the empty ones too low, so the real gap may be much wider than r²SCAN's, as it was by 1.5 to 2 eV in our tests of three dioxides.", "With spin–orbit coupling a gap in r²SCAN+rVV10 is usually too narrow, so it needn't be nearer the real one than the gap without.", "r²SCAN+rVV10 can choose the wrong magnetic order, or give one to a crystal that really has none."], "structure": {"cell": {"a": 3.939, "c": 28.328}, "sites": [["Np", "6c", 0, 0, 0.2196], ["O", "6c", 0, 0, 0.1359], ["Cl", "6c", 0, 0, 0.3842]], "relaxed_in": "r²SCAN+rVV10", "before_relaxation": {"source": "a calculated one from the Open Quantum Materials Database", "space_group": "R-3m", "cell": {"a": 3.993, "c": 28.867}, "sites": [["Np", "6c", 0, 0, 0.2196], ["O", "6c", 0, 0, 0.1366], ["Cl", "6c", 0, 0, 0.3858]]}}, "values": {"formation_energy_eV_per_atom": -3.093, "energy_above_hull_meV_per_atom": 100, "cohesive_energy_eV_per_atom": 6.12, "band_gap_eV": 1.04, "gap_is_direct": false, "least_direct_gap_eV": 1.11, "density_g_per_cm3": 7.55, "volume_Å3_per_atom": 21.14, "magnetic_order": "antiferromagnetic", "kind_of_order_is_decided_in_this_method": true, "net_moment_μB_per_formula_unit": 0.0, "formation_energy_with_spin_orbit_eV_per_atom": -3.027, "band_gap_with_spin_orbit_eV": 0.89, "dimensions_of_bonding": 2, "is_polar": false, "nearest_neighbours_Å": {"Np–O": 2.36, "Np–Cl": 2.89}, "neighbours": {"Np": "4 O (3 at 2.36 and 1 at 2.37 Å) and 3 Cl at 2.89 Å", "O": "4 Np (3 at 2.36 and 1 at 2.37 Å)", "Cl": "3 Np at 2.89 Å"}, "shortest_distances_of_other_pairs_Å": {"Np–Np": 3.77}, "lowest_mixture_of_other_formulas": [{"formula": "Np2O3", "space_group": "Ia-3", "share_of_atoms": 0.556, "formation_energy_eV_per_atom": -3.378, "structure_is_by_analogy": true}, {"formula": "NpCl3", "space_group": "P6_3/m", "share_of_atoms": 0.444, "formation_energy_eV_per_atom": -2.533, "structure_is_from": "the Materials Project"}], "energy_above_that_mixture_meV_per_atom": -91}, "notes_on_the_results": {"notes": ["DFT reaches this structure both by itself and after a learned potential has taken the relaxation's first steps. No distortion of lower symmetry was looked for, except any that an order of spins or orbitals brings, so the crystal may be unstable against one.", "Through its 4 O and 3 Cl, Np shares edges with 9 Np.", "The strongest bonds, judged by their lengths, form layers, and the shortest contact between those is Cl–Cl at 3.67 Å.", "The crystal lies 100 meV per atom above another structure of this formula, one built by analogy with a form of PuOCl, in space group P4/nmm. That structure has a formation energy of −3.193 eV per atom and 18.2 Å³ per atom, and is listed with 6 atoms in its primitive cell. On its own mesh of k-points, that structure's gap is 1.3 eV in r²SCAN+rVV10 (a full calculation may find another magnetic order, and a gap that differs by about 1 eV).", "In its magnetic order, a distortion strains the crystal by up to 0.6% and shifts atoms by up to 0.04 Å, which is averaged out in the structure that is given. Before that averaging, Np has 4 O (2 at 2.33, 1 at 2.37 and 1 at 2.41 Å)."]}, "run_times": {"relaxation_and_ground_state": ["The learned potential PET-OMat, first guess at the structure, which DFT may not use (6 atoms): 8 s on 4 vCPUs (AMD EPYC).", "r²SCAN+rVV10 single point, 8 runs (spin-polarised): from 18 s (6 atoms, 200 k-points, light settings) to 76 s (12 atoms, 100 k-points, light settings) on 4 vCPUs (AMD EPYC), summing to 6.2 min.", "r²SCAN+rVV10 single point, 9 runs (12 atoms, spin-polarised): from 9 s to 3.7 min (both of those: 100 k-points, light settings) on 16 vCPUs, summing to 11 min.", "r²SCAN+rVV10 relaxation, 11 runs (spin-polarised): from 81 s (12 atoms, 100 k-points, 2 steps) to 21 min (12 atoms, 100 k-points, 13 steps) on 16 vCPUs, summing to 54 min.", "r²SCAN+rVV10 relaxation (6 atoms, 121 k-points, spin-polarised, 8 steps): 2.5 min on 4 vCPUs (AMD EPYC).", "r²SCAN+rVV10 relaxation (12 atoms, 160 k-points, spin-polarised, 2 steps): 74 s on 32 vCPUs (AMD EPYC).", "r²SCAN+rVV10 relaxation, with its SCF unconverged (12 atoms, 100 k-points, spin-polarised): 2.2 min on 16 vCPUs (Intel Xeon).", "r²SCAN+rVV10 single point with band energies, 2 runs (12 atoms, 160 k-points, spin-polarised): 96 s (bands at 99 k-points) and 1.9 min (bands at 25 k-points) on 16 vCPUs (Intel Xeon).", "r²SCAN+rVV10 single point with band energies (12 atoms, 25 k-points, bands at 12 k-points, spin-polarised): 1.7 min on 4 vCPUs (Intel Xeon).", "r²SCAN+rVV10+SOC single point with band energies, 2 runs (12 atoms, 25 k-points): 5.5 min (bands at 12 k-points) and 13 min (with a search for the band edges over many further k-points) on 16 vCPUs (Intel Xeon).", "Together these used 25 vCPU-hours."]}}